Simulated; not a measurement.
{"formula": "Sr2Pd3Ga2", "space_group": "C2/m", "property": "electric field gradients and quadrupole couplings", "method": {"name": "r²SCAN", "program": "our DFT code", "known_error": "In our tests on 74 crystals, 83 quadrupole couplings of various elements lay typically 10% from the measured ones, and within 25% four times in five, though small ones can be far off."}, "notes": ["The gradients are for atoms at rest. Vzz is the tensor's principal value of largest size. A coupling is the size of eQVzz/h, for the isotope's tabulated quadrupole moment Q (Stone, IAEA, INDC(NDS)-0833, 2021). A site's number counts its element's sites in the structure's order."], "caution": "Some of these results are doubtful; see the notes after them.", "structure": {"cell": {"a": 11.526, "b": 4.021, "c": 7.318, "beta": 115.07}, "sites": [["Sr", "4i", 0.3698, 0, 0.2487], ["Pd", "2a", 0, 0, 0], ["Pd", "4i", 0.153, 0, 0.4313], ["Ga", "4i", 0.3643, 0, 0.7817]], "relaxed_in": "r²SCAN", "starting_structure": "a calculated one from the Alexandria database"}, "values": {"sites": {"Sr": {"Vzz_1e21_V_per_m2": -6.6, "asymmetry": 0.77, "isotope": "87Sr", "quadrupole_coupling_size_MHz": 48.7, "highest_NQR_line_MHz": 7.71}, "Pd1": {"Vzz_1e21_V_per_m2": -10.2, "asymmetry": 0.58, "isotope": "105Pd", "quadrupole_coupling_size_MHz": 162, "highest_NQR_line_MHz": 46.0}, "Pd2": {"Vzz_1e21_V_per_m2": -9.27, "asymmetry": 0.72, "isotope": "105Pd", "quadrupole_coupling_size_MHz": 148, "highest_NQR_line_MHz": 41.0}, "Ga": {"Vzz_1e21_V_per_m2": 6.22, "asymmetry": 0.12, "Vzz_axis": "at 70° to its shortest bond (to Pd)", "isotope": "69Ga", "quadrupole_coupling_size_MHz": 25.7, "highest_NQR_line_MHz": 12.9}}}, "ground_state": {"method": "r²SCAN", "program": "our DFT code", "energy_above_hull_meV_per_atom": 84, "magnetic_order": "none"}, "notes_on_the_results": {"notes": ["By Löwdin's projections, Ga's p orbital along the axis of Vzz holds 0.75 electrons, and the two across it 0.76 each on average. These counts move charge from anions to cations, so they compare only between sites with like neighbours, and to about 0.03 electron. In our tests an imbalance of under 0.2 electron followed the gradient poorly.", "The gradient at Pd1 and Pd2 is what is left of large parts that cancel. In our repeats of gradients over 0.3 × 10²¹ V/m² that passed our other checks, our DFT code's and VASP's sizes differed by over a quarter at 3 of 36 sites of Pd and 12 of 55 of Pt.", "At Sr, Pd1 and Pd2, a coarser mesh of k-points may change the gradient by up to a quarter, or by 0.04 × 10²¹ V/m² where it is small."]}, "run_times": {"this_property": ["Our DFT code, r²SCAN single point with electric field gradients, 2 runs (7 atoms): 15 s (1,323 k-points) and 34 s (2,673 k-points) on 16 vCPUs.", "Our DFT code, r²SCAN single point (7 atoms, 576 k-points): 11 s on 16 vCPUs (AMD EPYC).", "Together these used 16 vCPU-minutes."]}}